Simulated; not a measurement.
{"formula": "YPd4Au3O12", "space_group": "Im-3", "property": "electric field gradients and quadrupole couplings", "method": {"name": "r²SCAN", "program": "dft", "known_error": "These runs use's own PAW data, which differ from the ground state's."}, "notes": ["The gradients are for atoms at rest. Vzz is the tensor's principal value of largest size. A coupling is the size of eQVzz/h, for the isotope's tabulated quadrupole moment Q (Stone, IAEA, INDC(NDS)-0833, 2021).", "Spin–orbit coupling is left out, which can move the gradients at and beside Au. In our tests it moved some heavy elements' by next to nothing, and Bi's in Bi₂Se₃ by over half."], "caution": "Some of these results are doubtful; see the notes after them.", "structure": {"cell": {"a": 7.707}, "sites": [["Y", "2a", 0, 0, 0], ["Pd", "8c", 0.25, 0.25, 0.25], ["Au", "6b", 0, 0.5, 0.5], ["O", "24g", 0, 0.1646, 0.2948]], "relaxed_in": "r²SCAN", "starting_structure": "a calculated one from the Open Quantum Materials Database"}, "values": {"sites": {"Y": {"Vzz_1e21_V_per_m2": 0.0}, "Pd": {"Vzz_1e21_V_per_m2": null}, "Au": {"Vzz_1e21_V_per_m2": -15.2, "asymmetry": 0.48, "Vzz_axis": "along ⟨100⟩", "isotope": "197Au", "quadrupole_coupling_size_MHz": 201, "highest_NQR_line_MHz": 104}, "O": {"Vzz_1e21_V_per_m2": -14.8, "asymmetry": 0.11, "isotope": "17O", "quadrupole_coupling_size_MHz": 9.18, "highest_NQR_line_MHz": 2.75}}}, "ground_state": {"method": "r²SCAN", "program": "dft", "energy_above_hull_meV_per_atom": 50, "magnetic_order": "none"}, "notes_on_the_results": {"notes": ["In 10²¹ V/m², Vzz comes out as −1.26 (asymmetry 0.00) at Pd. That isn't given as a value, since it's what is left of large parts that cancel, on which our codes have disagreed.", "By Löwdin's projections in the DFT code, Au's d orbitals hold 9.04 electrons, and dxy + dx²−y² − (dxz + dyz)/2 − dz² is +0.39, with z along the axis of Vzz. These counts move charge from anions to cations, so they compare only between sites with like neighbours, and to about 0.03 electron. A positive imbalance makes Vzz more positive, but uneven p orbitals, which aren't counted, often outweigh it.", "The gradient at Au is less sure than the known error says. Those of linear gold(I) were 11 to 38% too small, and those of square-planar gold(III) up to 1.9 mm/s off, most of all where the measured one is near zero.", "At O, a coarser mesh of k-points may change the gradient by up to a quarter, or by 0.04 × 10²¹ V/m² where it is small."]}, "run_times": {"this_property": ["r²SCAN single point with electric field gradients (20 atoms, 864 k-points): 96 s on 4 vCPUs (Intel Xeon).", "r²SCAN single point with electric field gradients on a coarser k-mesh as a check (20 atoms, 8×8×8 k-mesh): 45 s on 4 vCPUs (Intel Xeon).", "r²SCAN single point (20 atoms, 8×8×8 k-mesh): 14 s on 16 vCPUs (Intel Xeon).", "Together these used 13 vCPU-minutes."]}}